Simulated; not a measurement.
{"step": "CCHCHC(C)O* → CHCHC* + CCO*", "face": "Rh(211)", "about": "Part of a network of reactions for the thermal atomic layer deposition of Rh on itself. The slab was cut from the crystal at rev-vdW-DF2's lattice (a = 3.811 Å), and is 8.4 Å thick, with its lowest 50% of atoms held. It has (111) terraces three atoms wide, between (100) steps. In rev-vdW-DF2's tests of this slab with Cl, CO and an adatom, a finer k-mesh than the energies' moved an energy of adsorption by up to 0.02 eV (1.3%), a wider cell (where the site was the same) by 0.006 eV (0.4%), and more held layers by 0.03 eV (1.7%), where the percentages are of those energies' mean size. The clean slab has no moment in rev-vdW-DF2, but r²SCAN+rVV10 has a magnetic state that is 2 meV an atom lower, which isn't used.", "method": "Plane-wave PAW DFT in our DFT code. rev-vdW-DF2 made the structures and vibrations, from starts that learned potentials proposed, and r²SCAN+rVV10, optB88-vdW and RPBE are single points on those structures. optB88-vdW is close kin to rev-vdW-DF2, so their agreement shows little, and RPBE has no dispersion, so it binds large fragments too weakly. A star marks what is adsorbed. Each fragment is alone in its cell on a clean face, where a film that grows is crowded and rough. Energies are electronic, with no zero-point energy unless they say so. The slab is Rh72, with its lowest 36 atoms held, in a cell of 1.07 nm² by 25 Å, with a dipole correction. Its k-mesh is 2×2 shifted for structures and 3×3 for energies, which are extrapolated from a Gaussian smearing of 0.2 eV. Each energy had a search for lower electronic states. rev-vdW-DF2's also tested for a magnet, and the other methods have spin only where it found one. Wavenumbers are with the slab held still, so by the reduced mass the stretch of a bond to one of its atoms is too low, by up to about half where that atom is much the lighter. Reactants and products are each at their lowest found, and apart, from runs that aren't among those timed here. Atoms count as bonded within 1.22 times the sum of their covalent radii plus 0.1 Å, and hollows of different stacking aren't told apart.", "search": "The learned potential PET-MAD began 18 scans and 40 guesses with the bonds half made, and refined the lowest, which it also tried at 24 other places. Another learned potential climbed from 32 copies of the lowest tops. DFT tried 3 of the lowest paths, and a lower one may exist. Moves between sites and conformers are taken to be faster than the step. One calculator jumped between all these structures, which is the likely cause of any warning on its trajectory's energy.", "known_errors": ["Against 15 barriers of small molecules on Ru, Rh, Ir and NiAl, derived from measurements (three are those of functionals that match molecular beams, one of them RPBE), the mean absolute error was 0.41 eV (46% of the mean size) in rev-vdW-DF2, 0.50 (55%) in r²SCAN+rVV10, 0.35 (39%) in optB88-vdW and 0.16 (18%) in RPBE. On average rev-vdW-DF2 put the 7 from the gas 0.56 eV (77%) too low, the 5 splittings on the surface 0.29 eV (31%) too low and the 3 recombinations 0.28 eV (22%) too high. In rev-vdW-DF2, 29 differences between them of over 0.2 eV (0.87 on average) were 58% off, and 86% had the right sign. So rev-vdW-DF2 missed our pass mark (0.2 eV and 25%, with differences under 50% off and 85% right in sign). RPBE met it. Trends between faces are barely tested. No measured case had a halogen, a precursor or a large ligand, or was on Mo or a silicide.", "A random 162 steps were searched again on PET-MAD alone, about three times as hard and from another seed. In rev-vdW-DF2 its top was over 0.1 eV lower (about 14% of a typical barrier) in 24, and that much higher in 11. Only 10 of the lower ones were converged saddles that lead to the products, and those were at most 0.5 eV lower.", "As a test of the program alone, VASP made r²SCAN+rVV10 single points on the same structures for 1099 steps of smaller fragments without spin. Its barriers differed from our DFT code's by a mean 0.004 eV (0.6% of their mean size), and by at most 0.03."], "outcome": "The top is a saddle that was converged on DFT's forces, with a negative curvature along its mode. DFT relaxations from its two sides gave the structures before and after it. Those could stop at 0.05 eV/Å, so either may be a shelf and no true minimum.", "top_above_the_reactants_eV": {"rev-vdW-DF2": 1.1, "r²SCAN+rVV10": 1.24, "optB88-vdW": 1.04, "RPBE": 0.87, "range": "0.37 eV, 35% of their mean size (0.20 eV without RPBE)"}, "reaction_energy_eV": {"rev-vdW-DF2": -0.04, "r²SCAN+rVV10": -0.06, "optB88-vdW": -0.05, "RPBE": -0.29, "range": "0.25 eV, 227% of their mean size (0.02 eV without RPBE)", "signs": "agree"}, "rates": {"about": "By transition-state theory, at kT/h over the highest in free energy of the top and the two sides, with no tunnelling, diffusion or count of equivalent paths. Where two fragments meet, a constant is per site, and is to be multiplied by both coverages. The adsorbate's atoms vibrate harmonically on a rigid slab, with imaginary modes and those under 50 cm⁻¹ raised to that, which understates the entropy of what is loosely bound.", "°C": [200, 300, 400], "forward": {"rev-vdW-DF2_zero_point_change_to_the_top_eV": -0.08, "rev-vdW-DF2_prefactor_over_the_top_at_300_°C_per_s": "2.3e+13", "log10_rate_constant_per_s": {"rev-vdW-DF2": [2.4, 4.4, 5.8], "r²SCAN+rVV10": [0.9, 3.1, 4.7], "optB88-vdW": [3.1, 5.0, 6.3], "RPBE": [4.9, 6.5, 7.6], "range": [4.0, 3.4, 2.9], "range_without_RPBE": [2.2, 1.9, 1.6]}}, "backward": {"rev-vdW-DF2_zero_point_change_to_the_top_eV": 0.01, "rev-vdW-DF2_prefactor_over_the_top_at_300_°C_per_s": "2.5e+12", "log10_rate_constant_per_s": {"rev-vdW-DF2": [0.2, 2.3, 3.8], "r²SCAN+rVV10": [-1.6, 0.8, 2.5], "optB88-vdW": [0.8, 2.8, 4.2], "RPBE": [0.0, 2.2, 3.7], "range": [2.4, 2.0, 1.7], "range_without_RPBE": [2.4, 2.0, 1.7]}}}, "in_rev-vdW-DF2": {"apart": {"CCHCHC(C)O*": "C to 3 Rh (×2); C to 1 Rh (×2); C to 2 Rh; O to 1 Rh", "CHCHC*": "C to 3 Rh; C to 1 Rh; C to 2 Rh", "CCO*": "C to 3 Rh; C to 2 Rh"}, "along_the_path": {"before": {"eV_against_the_top_on_the_structures_mesh": -0.9, "parting_C4–C6_Å": 1.48, "bonded": "C to 3 Rh (×2); C to 1 Rh (×2); C to 2 Rh; O to 1 Rh"}, "top": {"eV_against_the_top_on_the_structures_mesh": 0.0, "parting_C4–C6_Å": 1.96, "bonded": "C to 3 Rh (×2); C to 1 Rh (×2); C to 2 Rh"}, "after": {"eV_against_the_top_on_the_structures_mesh": -0.2, "parting_C4–C6_Å": 2.45, "bonded": "C to 3 Rh (×2); C to 1 Rh (×2); C to 2 Rh"}}, "at_the_top": {"bonds_to_the_slab_Å": {"C1–Rh(s)": [1.98, 2.01, 2.02], "C2–Rh(s)": [2.26], "C4–Rh(s)": [2.11, 2.13], "C6–Rh(s)": [2.21], "C7–Rh(s)": [1.98, 1.99, 2.01]}, "own_bonds_Å": {"C1–C2": 1.45, "C2–H3": 1.1, "C2–C4": 1.45, "C4–H5": 1.1, "C6–C7": 1.48, "C6–O8": 1.21}, "bader_charge_e": -0.9, "bader_charges_e": {"C1": -0.31, "C2": -0.06, "H3": 0.07, "C4": -0.23, "H5": 0.07, "C6": 0.91, "C7": -0.31, "O8": -1.05}, "work_function_eV": {"clean": 5.15, "with_it": 5.18}, "d_band_centre_of_the_bonded_atoms_when_clean_eV": -1.79, "largest_move_of_a_slab_atom_Å": 0.31, "wavenumbers_cm-1": "340i 102 178 273 309 317 348 394 429 489 499 543 602 642 780 894 946 986 1129 1138 1269 1638 2979 2994", "structure_Å": "C1 0.00 0.00 0.26; C2 -0.59 -0.90 1.24; H3 -1.13 -0.41 2.07; C4 -0.28 -2.30 1.42; H5 -0.49 -2.70 2.43; C6 1.65 -2.59 1.29; C7 2.24 -1.73 0.24; O8 2.10 -3.02 2.33; Rh(s) -0.60 -0.70 -1.49; Rh(s) -0.24 1.84 -0.55; Rh(s) 1.87 0.10 -0.49; Rh(s) -1.94 -2.30 0.11; Rh(s) 0.28 -3.93 0.17; Rh(s) 1.56 -2.43 -1.49; Rh(s) 4.02 -1.58 -0.60"}}, "run_times": ["a search for a fragment's poses with the learned potential PET-MAD (80 atoms): 796 s on 16 vCPUs (AMD EPYC).", "a search for a step's saddles with the learned potential PET-MAD (80 atoms): 1,058 s on 16 vCPUs (AMD EPYC).", "rev-vdW-DF2 search for a saddle and its ends in our DFT code, with the learned potential PET-MAD choosing the steps, 2 runs (80 atoms): 331 to 1,135 s each on 16 vCPUs (AMD EPYC, Intel Xeon).", "rev-vdW-DF2 relaxation of a slab in our DFT code (72 atoms): 34 s on 16 vCPUs (AMD EPYC).", "rev-vdW-DF2 single point on a slab in our DFT code, with a search for lower electronic states, 3 runs (72 to 80 atoms): 25 to 493 s each on 16 vCPUs (AMD EPYC).", "r²SCAN+rVV10 single point on a slab in our DFT code, with a search for lower electronic states, 2 runs (72 to 80 atoms): 122 to 163 s each on 16 vCPUs (AMD EPYC).", "optB88-vdW single point on a slab in our DFT code, with a search for lower electronic states, 2 runs (72 to 80 atoms): 38 to 102 s each on 16 vCPUs (AMD EPYC, Intel Xeon).", "RPBE single point on a slab in our DFT code, with a search for lower electronic states, 2 runs (72 to 80 atoms): 29 to 50 s each on 16 vCPUs (AMD EPYC).", "searches for saddles and their ends with a learned potential, and not DFT (80 atoms): 32 s on one shared H100.", "rev-vdW-DF2 force constants of an adsorbate by finite differences in our DFT code, 2 runs (80 atoms): 387 to 1,378 s each on 16 vCPUs (AMD EPYC, Intel Xeon)."]}